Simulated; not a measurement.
{"formula": "SrCuHg2F8", "space_group": "P-1", "property": "band gap", "method": {"name": "HSE06, without phonons or spin–orbit coupling, but for the values that name the coupling", "program": "dft", "known_error": "In our tests on 44 magnetic insulators of 3d metals, HSE06 missed the measured gap, mostly an edge of absorption, by 0.7 eV on average, and was usually too wide."}, "notes": ["The least direct gap is taken within one spin.", "Excitations within a partly filled d shell can absorb light far below this gap.", "That is with the moments along c, and is only an estimate, since a magnet's band edges may be other states in the two methods.", "Coordinates of k are in the reciprocal axes of the conventional cell.", "The remaining notes are on the crystal's structure and ground state.", "r²SCAN can choose the wrong magnetic order, or give one to a crystal that really has none."], "caution": "The crystal's structure or ground state is in some doubt; see the notes after the results.", "structure": {"cell": {"a": 4.005, "b": 5.517, "c": 7.842, "alpha": 85.04, "beta": 88.68, "gamma": 86.21}, "sites": [["Sr", "1a", 0, 0, 0], ["Cu", "1b", 0, 0, 0.5], ["Hg", "2i", 0.4775, 0.4747, 0.2614], ["F", "2i", 0.0457, 0.331, 0.7625], ["F", "2i", 0.0723, 0.162, 0.2845], ["F", "2i", 0.3847, 0.7695, 0.4825], ["F", "2i", 0.5037, 0.7448, 0.9803]], "relaxed_in": "r²SCAN", "starting_structure": "a calculated one from the Alexandria database"}, "values": {"band_gap_eV": 3.89, "gap_type": "between opposite spins", "valence_top_at": "zone-boundary point k = (0.5, 0, 0.5)", "conduction_bottom_at": "Γ", "least_direct_gap_eV": 4.06, "least_direct_gap_at": "Γ", "band_gap_with_spin_orbit_eV": 3.87, "sizes_of_the_largest_moments_within_atomic_spheres_μB": {"Cu": 0.81}}, "ground_state": {"method": "r²SCAN", "program": "dft", "energy_above_hull_meV_per_atom": 40, "band_gap_eV": 1.87, "band_gap_with_spin_orbit_eV": 1.85, "magnetic_order": "ferromagnetic", "kind_of_order_is_decided_in_this_method": false}, "notes_on_the_results": {"notes": ["The valence top is in the majority spin, and the conduction bottom in the other.", "The gap with spin–orbit coupling is HSE06's, less the 0.02 eV that the coupling takes from the gap in r²SCAN on this structure.", "The remaining notes are on the crystal's structure and ground state.", "The magnetic order is undecided, since the lowest states are too close to rank with confidence.", "The gap depends on the order: in r²SCAN and on the same k-points, another state, with opposed spins and no net moment, has a gap that is 0.07 eV wider."]}, "run_times": {"this_property": ["HSE06 single point with band energies (12 atoms, 40 k-points, bands at 5 k-points, spin-polarised): 50 s on 16 vCPUs (Intel Xeon)."]}}